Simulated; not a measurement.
{"formula": "MgAgIn", "space_group": "P-6m2", "property": "optical response and colour of a metal", "method": {"name": "r²SCAN", "program": "dft", "known_error": "In our tests on 21 metals, its reflectance near 633 nm missed the measured one by 4 percentage points in the median, but by 19 to 28 in copper, TiN and AuAl₂, and in an earlier test by 38 in VN."}, "notes": ["The spectrum is that of independent particles, without local fields or spin–orbit coupling. The free electrons' damping isn't calculated, but taken as 0.1 eV. The transitions between bands are smeared by 0.1 eV, and their lifetimes, which would smooth peaks and dips, are left out.", "A reflectance is a flat surface's at normal incidence, and the colour is that of its mirror reflection in daylight. They and ε are means over polarisations. The film is free-standing and has that mean ε, and the sunlight is AM1.5G. The sphere is far smaller than the wavelength, and a value for a range is a mean over photon energy.", "r²SCAN puts the filled d bands of Ag too high, so any transitions from them begin too low, in a true metal by some tenths of an eV.", "The lowest plasmon is taken as the first energy at which ε₁ rises through zero with an ε₂ under 2, or under 5 if that zero is sharp. The strongest peak of energy loss can lie far higher. Over 8 eV ε₁ often grazes zero, so the plasmon can be many eV wide, and another zero could have counted. Its energy hasn't been tested against measurement."], "structure": {"cell": {"a": 4.754, "c": 3.188}, "sites": [["Mg", "1a", 0, 0, 0], ["Ag", "1d", "1/3", "2/3", 0.5], ["In", "1f", "2/3", "1/3", 0.5]], "relaxed_in": "r²SCAN", "starting_structure": "a guess, made by putting other elements into a known structure and scaling its cell"}, "values": {"unscreened_plasma_energy_of_free_electrons_eV": 7.05, "least_unscreened_plasma_energy_over_polarisations_eV": 6.52, "polarisation_of_plasmon_and_onset": "along c", "lowest_plasmon_eV": 10.04, "interband_onset_eV": null, "reflectance_percent": {"450 nm": 81, "550 nm": 77, "633 nm": 77, "650 nm": 76}, "permittivity_at_633_nm": {"ε1": -22, "ε2": 34}, "interband_ε2": {"0.5 eV": 74, "0.75 eV": 39, "1 eV": 19, "1.25 eV": 19, "1.5 eV": 25, "2 eV": 31, "3 eV": 7.6, "5 eV": 1.6}, "plasmonic_quality_−ε1/ε2_at_633_nm": 0.65, "colour_CIELAB": {"L*": 91, "a*": 1, "b*": -2, "C*": 2}, "sunlight_absorbed_by_an_opaque_piece_percent": 23, "daylight_through_a_10_nm_film_percent": 13, "width_of_hyperbolic_range_eV": 0.0, "absorption_of_a_small_sphere_in_water_um2_per_um3": {"400 to 700 nm": 7.6, "700 to 1350 nm": 3.6}, "mean_interband_ε2_from_800_to_2500_nm": 30}, "ground_state": {"method": "r²SCAN", "program": "dft", "energy_above_hull_meV_per_atom": 54, "magnetic_order": "none"}, "notes_on_the_results": {"notes": ["The free electrons' plasma energy is 7.05 eV (6.5 across c and 8.0 along c). The plasmon is given for light polarised along c, where the crystal conducts best. With the transitions between bands, the lowest plasmon lies at 10.04 eV, where that polarisation's ε₁ rises through zero and ε₂, with the free electrons' part, is 0.77.", "Up to 8 eV, the mean ε₂ of the transitions between bands has a local peak of 45 at 1.8 eV. For light polarised along c, the ε₂ of the transitions between bands is already over 1 at 0.3 eV, the lowest energy that is looked at, so no onset is given. A clear window, in which it stays under 1 just above the plasmon, is looked for only where the plasmon lies under 5 eV.", "At 633 nm, by axis, ε is −17 + 42i across c and −31 + 16i along c. Depending on the polarisation, it reflects 72% across c and 85% along c, a contrast of 13 points.", "Between 0.5 and 5 eV, a small sphere of it in water absorbs with its most prominent peak at 1.55 eV, where its cross-section for each volume is 5.7 μm² per μm³ and ε is −11 + 16i for the polarisation that absorbs most. By 5 eV that cross-section has risen further, to 309. The sphere's plasmon needs ε₁ near −3.5 and a small ε₂.", "From 1.31 eV to 1.72 eV, ε₁ is negative for one polarisation and positive for another. But to count as hyperbolic it has to be larger in size than ε₂ in both, and no such range is 0.05 eV wide. Within that stretch it comes nearest at 1.56 eV, where ε is 6.2 + 37i across c and −9.4 + 17i along c.", "The remaining notes are on the crystal's structure and ground state.", "The crystal lies 54 meV per atom above another structure of this formula, one from Alexandria in space group P-62m."]}, "run_times": {"this_property": ["r²SCAN single point with independent-particle optics (3 atoms, 1,134 k-points, 42 bands, k·p interpolation between the k-points): 35 s on 4 vCPUs (Intel Xeon)."]}}